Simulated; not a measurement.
{"formula": "Y2Te3", "space_group": "Fddd", "property": "refractive index and optical absorption", "method": {"name": "r²SCAN with spin–orbit coupling, by independent particles, with the shift that would give HSE06's gap without the coupling, and without excitons, local fields or phonons", "program": "dft", "known_error": "In our tests it missed 15 measured gaps of compounds of Tl, Pb or Bi by 0.4 eV on average, mostly too low, and eight refractive indices were 4% too high."}, "notes": ["Each transition is smeared by 0.1 eV, which limits how well an onset is placed.", "The onsets share the error of HSE06's gap. In our tests on 150 semiconductors to which it gave 1 to 4 eV, HSE06 missed the measured gap by 0.3 eV on average, and was up to about 1 eV too narrow in ionic ones.", "The remaining notes are on the crystal's structure and ground state.", "Without spin–orbit coupling, a narrow gap in r²SCAN+rVV10 of a compound of Sb, Te, Hg or Tl can be too wide as well as too narrow.", "With spin–orbit coupling a gap in r²SCAN+rVV10 is usually too narrow, so it needn't be nearer the real one than the gap without."], "caution": "Some of these results are doubtful; see the notes after them.", "structure": {"origin_choice": 2, "cell": {"a": 8.683, "b": 12.256, "c": 26.016}, "sites": [["Y", "16g", 0.125, 0.125, 0.042], ["Y", "16g", 0.125, 0.125, 0.3755], ["Te", "16e", 0.3774, 0.125, 0.125], ["Te", "32h", 0.1242, 0.3757, 0.2081]], "relaxed_in": "r²SCAN+rVV10", "starting_structure": "a calculated one from the Materials Project"}, "values": {"refractive_index_at_long_wavelengths": 2.88, "electronic_permittivity": 8.3, "refractive_index_at_589_nm": 3.83, "refractive_index_at_589_nm_by_polarisation": {"along a": 3.85, "along b": 3.82, "along c": 3.83}, "birefringence_at_long_wavelengths": 0.009, "birefringence_at_589_nm": 0.021, "abbe_number": null, "onset_of_direct_absorption_at_1_per_μm_eV": 1.91, "onset_above_band_gap_eV": 1.03, "onset_of_direct_absorption_at_10_per_μm_eV": 2.17, "direct_absorption_at_589_nm_per_μm": 6.4, "efficiency_of_an_ideal_solar_cell_0.5_μm_thick_by_direct_absorption_percent": 9.7}, "ground_state": {"method": "r²SCAN+rVV10", "program": "dft", "energy_above_hull_meV_per_atom": 0, "magnetic_order": "none"}, "notes_on_the_results": {"notes": ["Every transition is moved up by 0.28 eV, which without the coupling would make the least direct gap 1.17 eV, as in HSE06. The coupling narrows r²SCAN's least direct gap by 0.29 eV, to 0.60 eV, which the shift makes 0.88 eV. It narrows r²SCAN's band gap by 0.29 eV, and the same change turns the 1.17 eV in HSE06 into 0.88 eV.", "Direct absorption that is under 1 per μm, but can still matter in a thick piece, begins at the least direct gap of 0.88 eV. The absorption at 589 nm is rough: near that height above the edge, a sum on this k-mesh without the coupling is up to 60% off the converged absorption. The absorption that is given below without the coupling is the converged one.", "Some polarisation reaches 1 per μm at 1.79 eV, and at 1.99 eV all of them do, a spread of 0.20 eV. By axis, it is first reached at 1.79 eV along a, 1.99 eV along b and 1.97 eV along c.", "Up to 8 eV, the mean ε₂, smoothed, has peaks of 9.3 at 2.7 eV and 8.2 at 5.5 eV.", "Light of 589 nm lies above the direct gap, so the index there is the real part of a complex one, which we haven't tested and which can change fast with the wavelength. The mean index rises by 0.1140 from 656 to 486 nm, for an Abbe number of 24.9, which doesn't count, since the crystal absorbs at or near those wavelengths.", "Sunlight (AM1.5G) offers 52.1 mA/cm² above the band gap of 0.88 eV, of which a film 500 nm thick on a mirror, with no reflection at its front, absorbs 18.5. With only the radiative loss of a perfect absorber with that gap, a film's efficiency would be 9.7%.", "Without the coupling, by the same functional and shift, absorption would reach 1 per μm at 2.08 eV, which is 0.91 eV above its band gap of 1.17 eV; the spread between polarisations would be 0.27 eV; at 589 nm the absorption would be 1.1 per μm and the index 3.61; a film's efficiency would be 11.8%.", "The remaining notes are on the crystal's structure and ground state.", "The ground state's band edges weren't searched for again with spin–orbit coupling, so its gap with that may be too wide."]}, "run_times": {"this_property": ["r²SCAN single point (20 atoms, 15 k-points): 13 s on 4 vCPUs (AMD EPYC).", "r²SCAN single point (20 atoms, 75 k-points): 11 s on 16 vCPUs (AMD EPYC).", "r²SCAN single point with band energies (20 atoms, 32 k-points, bands at 45 k-points): 22 s on 16 vCPUs (AMD EPYC).", "r²SCAN single point with band energies (20 atoms, 32 k-points, bands at 8 k-points): 20 s on 4 vCPUs (AMD EPYC).", "HSE06 single point with band energies (20 atoms, 25 k-points, bands at 1 k-point): 47 s on 32 vCPUs (AMD EPYC).", "r²SCAN+SOC single point with band energies (20 atoms, 24 k-points, with a search for the band edges over many further k-points): 43 s on 16 vCPUs (AMD EPYC).", "r²SCAN+SOC single point with independent-particle optics (20 atoms, 63 k-points, 504-point k-mesh for the optics, 316 empty bands): 86 min on 32 vCPUs (AMD EPYC).", "r²SCAN single point with independent-particle optics, 2 runs (20 atoms, 158 empty bands): 5.1 min (63 k-points, 504-point k-mesh for the optics) and 16 min (48 k-points) on 16 vCPUs (AMD EPYC).", "Together these used 52 vCPU-hours."]}}